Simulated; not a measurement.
{"formula": "IrSe2F", "space_group": "C2/m", "property": "lattice thermal conductivity", "of": {"temperature_K": 600}, "method": {"name": "the phonons' Boltzmann equation with three-phonon, four-phonon and isotope scattering, and wave-like tunnelling between branches, on forces from r²SCAN", "program": "The DFT code, phono3py 4.13 and FourPhonon 1.3, with our own scripts for the force constants", "known_error": "In our test of r²SCAN near 300 K on 44 crystals that are bonded in three dimensions, it lay typically 13% above single crystals' measured values and 50% above polycrystals', and one in ten was off by a factor of 2."}, "notes": ["The crystal is taken as perfectly ordered, and any mixing of its elements on one kind of site, as in a solid solution, would usually lower the conductivity, and greatly if their masses differ widely.", "The conductivity is a mean over directions, for the perfect lattice as it is at 0 K, whether or not that survives to this temperature.", "The force constants were fitted to the forces in 178 randomly displaced supercells, with Born charges found by perturbation theory with r²SCAN.", "The strongest bonds set the cubic forces' share, which says little of a loosely held atom.", "The carriers' medians are weighted by the heat that each mode carries, and that of the free path needn't be the product of the other two. These medians follow whichever modes still carry the heat, so more scattering can raise them.", "Branches are counted from the lowest at each wavevector.", "The phonons' mesh has 1,170 wavevectors, and a listed mode's share of the heat is that of all its equivalent wavevectors together. The modes nearest Γ also stand for the longer waves that the mesh misses, so their shares, and those of the lowest frequencies, depend on the mesh.", "Tunnelling between branches is in the conductivity, and is left out of the shares of the heat and of the medians.", "The grains' walls are taken to scatter every phonon. The values by axis within one grain include tunnelling.", "Wavevectors q are in the reciprocal axes of the conventional cell. After ≡ comes the shortest equivalent one.", "The values leave out spin–orbit coupling."], "caution": "The crystal's structure or ground state is in some doubt; see the notes after the results.", "values": {"conductivity_W_per_m_K": 7.2, "conductivity_by_axis_W_per_m_K": {"a": 9.2, "b": 4.9, "c": 7.4}, "isotopically_pure_conductivity_W_per_m_K": 7.3, "conductivity_in_100_nm_grains_W_per_m_K": 4.8, "conductivity_by_axis_within_one_100_nm_grain_W_per_m_K": {"a": 6.3, "b": 3.1, "c": 5.1}, "frequency_below_which_heat_is_carried_in_100_nm_grains_cm-1": {"50%": 66, "90%": 131}, "percent_of_heat_by_the_lowest_three_branches_in_100_nm_grains": 73, "lattice_thermal_diffusivity_mm2_per_s": 3.3, "isochoric_heat_capacity_MJ_per_m3_K": 2.15, "heat_carriers": {"median_free_path_nm": 36, "median_speed_km_per_s": 2.2, "median_lifetime_ps": 15, "percent_of_heat_capacity_that_carries_half_the_heat": 2.2}, "frequency_below_which_heat_is_carried_cm-1": {"50%": 55, "90%": 121}, "percent_of_heat_by_frequency_cm-1": {"0 to 20": 9, "20 to 40": 25, "40 to 60": 22, "60 to 80": 19, "80 to 100": 9, "100 to 120": 6, "120 to 140": 5, "over 140": 5}, "percent_of_heat_by_branch": {"1": 26, "2": 28, "3": 27, "4": 5, "5": 2, "6": 4, "7 to 24": 8}, "modes_that_carry_the_most_heat": [{"branch": 3, "at": "q = (1/9, 0, 0)", "equivalent_wavevectors": 2, "frequency_cm-1": 24, "speed_km_per_s": 4.2, "lifetime_ps": 71, "percent_of_heat": 1.5}, {"branch": 3, "at": "q = (0, 1/5, 0)", "equivalent_wavevectors": 2, "frequency_cm-1": 26, "speed_km_per_s": 3.9, "lifetime_ps": 68, "percent_of_heat": 1.4}, {"branch": 1, "at": "q = (0, 1/5, 1/13)", "equivalent_wavevectors": 4, "frequency_cm-1": 19, "speed_km_per_s": 3.1, "lifetime_ps": 62, "percent_of_heat": 1.3}, {"branch": 3, "at": "q = (1/9, 1/5, 0)", "equivalent_wavevectors": 4, "frequency_cm-1": 32, "speed_km_per_s": 3.5, "lifetime_ps": 47, "percent_of_heat": 1.3}, {"branch": 3, "at": "q = (0, 0, 1/13)", "equivalent_wavevectors": 2, "frequency_cm-1": 23, "speed_km_per_s": 4.2, "lifetime_ps": 61, "percent_of_heat": 1.2}, {"branch": 1, "at": "q = (1/9, 1/5, 0)", "equivalent_wavevectors": 4, "frequency_cm-1": 19, "speed_km_per_s": 2.3, "lifetime_ps": 93, "percent_of_heat": 1.0}, {"branch": 1, "at": "q = (1/9, 0, 0)", "equivalent_wavevectors": 2, "frequency_cm-1": 10, "speed_km_per_s": 2.0, "lifetime_ps": 230, "percent_of_heat": 1.0}, {"branch": 3, "at": "q = (0, 1/5, 1/13)", "equivalent_wavevectors": 4, "frequency_cm-1": 33, "speed_km_per_s": 3.8, "lifetime_ps": 32, "percent_of_heat": 1.0}], "heat_capacity_weighted_anharmonic_linewidth_percent_of_frequency": 2.2, "that_linewidth_without_four_phonon_scattering_percent": 0.9, "cubic_forces_at_classical_thermal_displacements_percent_of_harmonic": 21, "four_phonon_percent_of_heat_carrying_phonons_scattering": 8, "tunnelling_percent_of_conductivity": 1}, "structure": {"cell": {"a": 6.449, "b": 10.098, "c": 4.635, "beta": 95.23}, "sites": [["Ir", "4g", 0, 0.1685, 0], ["Se", "8j", 0.1952, 0.328, 0.291], ["F", "4i", 0.1374, 0, 0.2235]], "relaxed_in": "r²SCAN", "starting_structure": "a calculated one from the Alexandria database"}, "ground_state": {"method": "r²SCAN", "program": "dft", "energy_above_hull_meV_per_atom": 34, "magnetic_order": "none"}, "notes_on_the_results": {"notes": ["The conductivity would be 10% higher without four-phonon scattering, and unchanged in the relaxation-time approximation.", "Our own correction for the longest sound waves, which phono3py's mesh samples poorly, gives 8% of the conductivity.", "By the fitted force constants, the lowest optical mode at Γ is 108 cm⁻¹, with 82% of its kinetic energy on Se and 12% on F; and the lowest mode of the waves that double the cell, at the zone-boundary point q = (1, 0, 0) ≡ (0, 1, 0), is 30 cm⁻¹, moving the atoms mostly along a, with 56% of its kinetic energy on Se and 44% on Ir. Under 40 cm⁻¹ the fit can be off by tens of cm⁻¹, and can hide a weak instability. A mode can be low because its atoms are heavy, so these shares needn't show which atom is held most loosely.", "A separate calculation of its harmonic spectrum, by frozen waves, found no imaginary mode at its own wavevectors.", "The remaining notes are on the crystal's structure and ground state.", "In r²SCAN, a gap as narrow as this crystal's is often half the real one, or less."]}, "run_times": {"this_property": ["Drawing of randomly displaced supercells: 1 s on 4 vCPUs (AMD EPYC).", "r²SCAN single point, 182 runs: from 12 s (24 atoms, 32 k-points) to 97 s (40 atoms, 72 k-points) on 16 vCPUs, summing to 74 min.", "r²SCAN DFPT permittivity and Born charges with their ground state (8 atoms, 160 k-points, further k-points of its own for the field's response): 71 s on 16 vCPUs (AMD EPYC).", "phono3py and FourPhonon, phonon Boltzmann transport with three-phonon scattering and randomly sampled four-phonon processes, after a fit of force constants to given forces (8 atoms, 1,170 three-phonon q-points): 5.4 min on 16 vCPUs (Intel Xeon).", "Together these used 22 vCPU-hours."]}}